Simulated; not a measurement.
{"formula": "PdPt2Cu", "space_group": "R-3m", "property": "magnetic ground state among collinear orders", "method": {"name": "r²SCAN", "program": "dft", "known_error": "On metals with no moment on V to Ni or in an f shell in our tests, it told rightly whether a magnet has a net moment or is an antiferromagnet in 4 of 7, gave moments to 7 of 18 that have no magnetic order, and made weak magnets' moments several times too large. Its competing phases and elements may have used any of our builds. Put on one zero, their energies agreed within 0.13 meV per atom in nine of ten, but about one magnetic run in fifty ended in another state."}, "notes": ["The moments are spins alone, and a site's is that within a sphere whose radius is about 0.4 of its atom's shortest bond.", "The values with spin–orbit coupling rest on a further run, with no atom moved and the spins started along c. All the others leave it out."], "caution": "Some of these results are doubtful; see the notes after them.", "structure": {"cell": {"a": 2.734, "c": 26.634}, "sites": [["Pd", "3a", 0, 0, 0], ["Pt", "6c", 0, 0, 0.2455], ["Cu", "3b", 0, 0, 0.5]], "relaxed_in": "r²SCAN", "starting_structure": "a calculated one from the Alexandria database"}, "values": {"magnetic_order": "ferromagnetic", "kind_of_order_is_decided_in_this_method": true, "net_moment_μB_per_formula_unit": 0.68, "magnetisation_T": 0.14, "site_moments_μB": {"Pd": 0.38, "Pt": 0.14, "Cu": 0.06}, "spin_polarisation_at_fermi_level_percent": -36, "with_spin_orbit": {"sizes_of_spin_moments_μB": {"Pd": 0.28}, "net_spin_moment_μB_per_formula_unit": 0.45}, "without_it_on_the_same_k_points": {"sizes_of_spin_moments_μB": {"Pd": 0.37}, "net_spin_moment_μB_per_formula_unit": 0.68}, "list_of_orders": [{"order": "parallel spins", "energy_meV_per_magnetic_atom": 0}, {"order": "spins opposed in all of the Pd–Pd pairs at 9.00 Å", "energy_meV_per_magnetic_atom": 5.6}, {"order": "no moments", "energy_meV_per_magnetic_atom": 5.8}]}, "ground_state": {"method": "r²SCAN", "program": "dft", "energy_above_hull_meV_per_atom": 9}, "notes_on_the_results": {"notes": ["By their coarse meshes of k-points, the list's energies can be several meV off.", "The polarisation is averaged over about 0.1 eV, and is negative since it favours the minority spin.", "Another structure of this formula, one built by analogy with a form of LiPdPt₂, in space group Imma, lies 9 meV per atom below the crystal.", "DFT often gives a metal weak moments that the real one lacks, so this one's may not be real.", "This is the lowest state found from six collinear starts. The list's distances and energies, per Pd, are from rougher runs with fewer k-points, on the structure relaxed from parallel spins."]}}